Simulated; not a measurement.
{"formula": "Y2MgRhO6", "space_group": "P2_1/c", "property": "altermagnetism and spin splitting", "method": {"name": "r²SCAN", "program": "dft", "known_error": "Its classing of a given order agreed with a second analysis for all 137 antiferromagnets in our tests, so it is as sure as the calculated order and structure."}, "notes": ["These values belong to the calculated collinear order, which may well not be the real one, and another order would have others.", "The remaining notes are on the crystal's structure and ground state.", "r²SCAN can choose the wrong magnetic order, or give one to a crystal that really has none."], "caution": "The crystal's structure or ground state is in some doubt; see the notes after the results.", "structure": {"cell": {"a": 5.295, "b": 5.64, "c": 9.279, "beta": 125.14}, "sites": [["Y", "4e", 0.2703, 0.0728, 0.7474], ["Mg", "2a", 0, 0, 0], ["Rh", "2d", 0.5, 0, 0.5], ["O", "4e", 0.1378, 0.0404, 0.2537], ["O", "4e", 0.2491, 0.6952, 0.0597], ["O", "4e", 0.3773, 0.2015, 0.0598]], "relaxed_in": "r²SCAN", "starting_structure": "a calculated one from the Open Quantum Materials Database"}, "values": {"is_altermagnet": false, "largest_spin_moment_within_a_sphere_μB": 0.5, "best_other_order_less_best_altermagnet_meV_per_magnetic_atom": -6.6}, "ground_state": {"method": "r²SCAN", "program": "dft", "energy_above_hull_meV_per_atom": 20, "magnetic_order": "antiferromagnetic"}, "notes_on_the_results": {"notes": ["In the calculated order, spins are opposed in all of the Rh–Rh pairs at 5.30 Å and in all at 5.41 Å. The real crystal's pattern can be another.", "It isn't an altermagnet, since a translation takes one spin's atoms to the other's, which makes the two spins' bands the same at every k-point. Of the orders that were searched, the best altermagnet lies 6.6 meV per Rh higher. That compares the best order of each sort on the structure and k-points of the search's rougher runs, and so leaves out what each gains by relaxing.", "The remaining notes are on the crystal's structure and ground state.", "Without a U, the gap in r²SCAN of a compound with moments on an open d shell can be several times too narrow.", "The ground state leaves out spin–orbit coupling, which is strong on Rh, and can change or remove the moments, and with them the order and any gap."]}}